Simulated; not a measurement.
{"material": "an amorphous solid of 70.1% TeO₂, 24.9% WO₃, 5.0% ZrO₂ by moles", "nominal_atomic_percent": {"O": 69.22, "Te": 21.57, "W": 7.67, "Zr": 1.54}, "how_its_cells_were_made": "The learned potential PET-MAD-S 1.6 cooled 6 melts of about 100 atoms (starting temperature 2700 to 3000 K) at 59 to 67 K/ps, with its pressure corrected to DFT's, to 45% of their starting temperature, and then to 300 K in a few ps. VASP, in r²SCAN+rVV10 without spin, then relaxed each glass's atoms and volume at 0 K. Springs kept the hot anions from pairing. So fast a quench leaves more disorder than a real glass has, and the composition may really crystallise or unmix.", "cell": "Number 5 of 6. One cell's values scatter about the glass's.", "atoms_in_the_cell": {"O": 69, "Te": 22, "W": 7, "Zr": 2}, "structure": {"method": "A learned potential's quench, last relaxed in r²SCAN+rVV10 by our DFT code.", "cubic_cell_side_angstrom": 11.353, "positions_angstrom": {"O": [[3.1, 9.78, 7.22], [1.33, 9.25, 2.54], [5.78, 11.21, 6.67], [0.2, 3.6, 1.86], [9.83, 9.73, 1.55], [3.61, 5.83, 5.32], [5.35, 10.19, 3.75], [10.95, 4.2, 8.45], [7.45, 9.69, 2.29], [5.85, 6.63, 7.44], [7.85, 6.35, 9.09], [10.64, 11.14, 3.74], [4.81, 8.26, 2.0], [3.98, 5.09, 9.49], [6.88, 6.86, 2.8], [1.3, 7.01, 3.9], [5.97, 2.09, 5.79], [4.1, 1.61, 2.7], [9.07, 5.08, 4.07], [0.97, 2.43, 6.55], [3.16, 0.96, 7.95], [1.98, 4.83, 3.57], [3.72, 10.62, 1.41], [9.65, 9.95, 8.8], [9.16, 0.96, 1.73], [9.79, 7.87, 4.3], [7.66, 4.77, 1.05], [7.33, 1.35, 8.2], [0.96, 1.12, 2.03], [2.88, 3.43, 1.42], [9.02, 5.7, 7.09], [8.94, 8.34, 10.77], [8.52, 3.76, 9.07], [6.55, 3.57, 3.47], [0.68, 0.07, 8.24], [5.16, 8.78, 6.11], [7.94, 0.12, 4.1], [5.88, 9.4, 0.05], [9.63, 5.64, 10.8], [1.58, 3.99, 10.71], [1.23, 6.08, 1.04], [1.53, 7.39, 6.3], [8.08, 10.99, 10.73], [8.57, 10.14, 6.46], [6.05, 3.76, 7.83], [0.14, 4.83, 5.28], [10.88, 2.17, 10.98], [9.78, 0.94, 6.95], [2.14, 2.41, 4.06], [6.0, 0.38, 1.43], [3.77, 3.02, 6.85], [5.56, 3.11, 1.09], [1.92, 6.42, 9.78], [10.78, 6.86, 8.77], [9.26, 6.85, 1.9], [4.84, 2.59, 9.72], [1.61, 11.28, 4.73], [7.45, 2.33, 10.93], [10.81, 2.29, 4.48], [5.24, 0.04, 9.51], [4.81, 8.63, 9.08], [4.42, 5.57, 2.36], [1.21, 8.86, 8.73], [2.09, 1.28, 11.1], [8.4, 2.62, 5.5], [7.41, 6.86, 5.32], [3.12, 8.92, 4.57], [1.93, 4.88, 7.14], [2.3, 8.55, 11.34]], "Te": [[4.25, 7.77, 7.5], [5.05, 6.94, 3.39], [7.71, 7.19, 7.3], [2.24, 3.07, 7.87], [6.87, 3.7, 5.34], [0.39, 5.37, 2.57], [10.66, 3.33, 6.12], [5.73, 4.26, 9.59], [9.7, 10.06, 10.87], [4.49, 1.45, 0.85], [0.61, 7.76, 10.09], [10.39, 10.48, 7.15], [6.33, 9.91, 9.65], [2.79, 5.42, 11.19], [7.4, 3.05, 1.63], [8.22, 6.63, 0.34], [2.34, 10.73, 8.75], [4.28, 10.43, 5.51], [8.61, 1.9, 9.53], [1.25, 8.84, 4.45], [3.56, 3.51, 3.2], [1.95, 10.09, 0.97]], "W": [[8.56, 6.73, 3.81], [0.81, 1.2, 3.83], [5.72, 9.93, 1.96], [9.67, 5.35, 8.89], [1.86, 5.83, 5.55], [1.01, 2.52, 0.43], [9.12, 10.95, 2.77]], "Zr": [[5.18, 1.69, 7.83], [7.75, 0.59, 6.09]]}}, "density": {"method": "The volume that VASP's r²SCAN+rVV10 gave after the learned potential's quench.", "known_error": "It was 4% from the measured density (root mean square) in 45 oxide glasses and dense films.", "g_per_cm3": 6.11}, "thermal_conductivity": {"method": "Calculated by the harmonic theory of Allen and Feldman, in r²SCAN+rVV10 without spin, by our plane-wave PAW DFT code. That relaxed the cell's atoms again at its volume, to 0.003 eV/Å, and found its force constants by perturbation theory, at 500 eV and Γ. They were interpolated to 4×4×4 wavevectors, with the long-ranged forces of the Born charges. A mode's diffusivity sums its couplings to the others by the heat flux, and we gave that sum's delta function a Gaussian's standard deviation of 0.98 meV, which is four spacings of the lower half of the modes. The modes have Bose–Einstein statistics, and the structure is frozen at every temperature. Anharmonicity, the long free paths of sound waves, any electrons' heat and a film's interfaces are left out.", "known_error": "It usually reads low, and it failed its check on films. For about 55 bulk oxide glasses at room temperature, it gave a median 0.8 of the measured value, and 0.65 to 1.1 for eight in ten. About a quarter of those were measured as diffusivities, which we multiplied by our own heat capacities. For 19 oxide and nitride films the median was 0.8 too, but that range was 0.5 to 1.6, and it predicted the changes between one laboratory's films no better than assuming none. In–Zn and In–Ga–Zn oxides read 0.45 to 0.75, and no oxide of Hf or Zr could be checked. Other temperatures are nearly unchecked, and the cold values can be much lower still, as Si₃N₄'s was at 100 K.", "cautions": ["Some of these results are doubtful; see the notes after them."], "at_300_k_w_per_m_k": 0.548, "along_x_y_and_z_at_300_k_w_per_m_k": [0.523, 0.548, 0.574], "by_temperature_w_per_m_k": {"100 K": 0.318, "150 K": 0.407, "200 K": 0.47, "250 K": 0.515, "300 K": 0.548, "400 K": 0.592, "500 K": 0.617, "600 K": 0.632}, "notes_on_the_results": {"cautions": ["In this cell, some interpolated modes away from Γ are imaginary, and are left out."]}}, "dielectric_response": {"method": "Perturbation theory in r²SCAN+rVV10 by our DFT code, on a shifted 2×2×2 mesh, with the ions' part from the harmonic modes at Γ. One soft mode can dominate that part in a cell.", "known_error": "These weren't themselves checked against measurements. In 356 oxide cells both constants were a median 2% above those of a method in VASP, whose static constant erred by about 25% against measured oxides. That one was 1.6 to 1.8 times too high for five of nine films with much La or Zr, and only 0.4 to 0.6 of the four highest measured constants, those of Nb₂O₅, SrTa₂O₆, LaLuO₃ and a bismuth borate.", "electronic_dielectric_constant": 4.79, "static_dielectric_constant": 24.4, "mean_born_charges_e": {"O": -2.28, "Te": 4.68, "W": 6.23, "Zr": 5.35}}, "run_times": ["r²SCAN+rVV10 relaxation, perturbation theory with a field and Allen–Feldman sums in our DFT code (100 atoms): 683 s on 16 vCPUs (AMD EPYC)."]}